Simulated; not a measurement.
{"material": "amorphous Ta₉₀Ti₁₀ oxide", "nominal_atomic_percent": {"O": 71.01, "Ta": 26.09, "Ti": 2.9}, "how_its_cells_were_made": "The learned potential PET-MAD-S 1.6 cooled 6 melts of about 100 atoms (starting temperature 3700 to 4500 K) at 81 to 99 K/ps, with its pressure corrected to DFT's, to 45% of their starting temperature, and then to 300 K in a few ps. VASP, in r²SCAN+rVV10 without spin, then relaxed each glass's atoms and volume at 0 K. Springs kept the hot anions from pairing. So fast a quench leaves more disorder than a real glass has, and the composition may really crystallise or unmix.", "cell": "Number 5 of 6. One cell's values scatter about the glass's.", "atoms_in_the_cell": {"O": 71, "Ta": 26, "Ti": 3}, "structure": {"method": "A learned potential's quench, last relaxed in r²SCAN+rVV10 by our DFT code.", "cubic_cell_side_angstrom": 11.23, "positions_angstrom": {"O": [[7.86, 4.81, 8.89], [1.43, 3.1, 6.47], [6.8, 7.61, 4.17], [4.21, 10.7, 10.63], [3.03, 5.07, 7.78], [3.77, 10.08, 4.31], [10.52, 5.95, 2.64], [10.73, 4.11, 10.95], [10.81, 0.92, 6.89], [2.21, 5.42, 3.32], [0.09, 9.56, 6.3], [4.1, 6.38, 1.45], [10.69, 8.77, 8.75], [7.33, 0.39, 6.34], [5.35, 9.31, 5.98], [10.94, 0.21, 9.64], [9.35, 10.62, 4.63], [6.68, 7.68, 0.0], [5.17, 1.39, 0.84], [4.37, 7.02, 6.75], [5.13, 9.13, 1.94], [0.95, 5.76, 6.03], [4.27, 4.79, 4.92], [6.98, 10.48, 0.41], [7.59, 2.84, 6.95], [6.71, 2.09, 4.53], [8.15, 5.48, 0.59], [10.83, 9.42, 0.56], [3.88, 9.42, 8.05], [1.44, 1.56, 0.02], [5.26, 0.47, 7.62], [5.8, 6.74, 8.96], [2.24, 11.07, 5.99], [5.68, 4.81, 10.79], [8.87, 5.4, 5.68], [1.63, 7.96, 10.03], [8.82, 7.01, 9.65], [0.99, 1.62, 4.31], [11.14, 3.92, 4.34], [4.42, 1.09, 5.37], [9.39, 0.91, 0.16], [4.01, 8.2, 10.63], [1.59, 10.39, 8.5], [3.4, 2.91, 0.18], [11.08, 0.81, 2.02], [4.29, 7.33, 3.88], [6.58, 5.47, 6.52], [1.33, 3.43, 9.19], [0.87, 10.11, 3.66], [0.83, 3.43, 1.8], [7.24, 1.02, 9.64], [7.98, 0.9, 2.39], [9.37, 7.9, 5.45], [8.92, 10.49, 8.1], [1.92, 10.5, 0.03], [7.23, 8.02, 7.08], [2.93, 0.59, 2.32], [1.7, 7.84, 1.6], [9.41, 3.39, 2.13], [0.47, 7.63, 3.97], [9.75, 8.72, 2.8], [5.03, 4.17, 2.41], [7.12, 2.9, 0.61], [6.28, 9.53, 9.13], [5.02, 3.29, 7.18], [9.61, 1.95, 4.51], [6.65, 10.39, 3.91], [0.11, 5.87, 8.64], [10.24, 3.72, 7.16], [10.66, 6.76, 0.36], [2.07, 5.31, 11.12]], "Ta": [[7.17, 11.03, 8.3], [1.36, 3.52, 11.05], [5.68, 9.2, 0.12], [10.93, 2.48, 5.92], [2.74, 7.0, 0.36], [5.45, 8.15, 7.77], [0.62, 5.73, 4.21], [7.89, 0.57, 4.22], [5.97, 1.9, 6.26], [10.65, 7.22, 9.7], [4.68, 5.09, 6.65], [7.62, 1.07, 0.49], [1.26, 4.6, 7.63], [10.52, 9.16, 4.65], [4.06, 10.71, 6.35], [9.81, 4.94, 1.14], [5.34, 8.96, 3.85], [7.77, 6.95, 5.62], [10.88, 2.44, 2.91], [11.17, 11.21, 0.24], [7.14, 6.0, 10.18], [10.88, 10.52, 7.94], [2.67, 9.56, 9.72], [2.12, 0.08, 4.07], [5.28, 3.43, 0.77], [3.29, 0.86, 0.53]], "Ti": [[8.38, 4.36, 7.19], [11.0, 7.91, 1.91], [4.02, 5.68, 3.21]]}}, "density": {"method": "The volume that VASP's r²SCAN+rVV10 gave after the learned potential's quench.", "known_error": "It was 4% from the measured density (root mean square) in 45 oxide glasses and dense films.", "g_per_cm3": 7.02}, "thermal_conductivity": {"method": "Calculated by the harmonic theory of Allen and Feldman, in r²SCAN+rVV10 without spin, by our plane-wave PAW DFT code. That relaxed the cell's atoms again at its volume, to 0.003 eV/Å, and found its force constants by perturbation theory, at 500 eV and Γ. They were interpolated to 4×4×4 wavevectors, with the long-ranged forces of the Born charges. A mode's diffusivity sums its couplings to the others by the heat flux, and we gave that sum's delta function a Gaussian's standard deviation of 1.1 meV, which is four spacings of the lower half of the modes. The modes have Bose–Einstein statistics, and the structure is frozen at every temperature. Anharmonicity, the long free paths of sound waves, any electrons' heat and a film's interfaces are left out.", "known_error": "It usually reads low, and it failed its check on films. For about 55 bulk oxide glasses at room temperature, it gave a median 0.8 of the measured value, and 0.65 to 1.1 for eight in ten. About a quarter of those were measured as diffusivities, which we multiplied by our own heat capacities. For 19 oxide and nitride films the median was 0.8 too, but that range was 0.5 to 1.6, and it predicted the changes between one laboratory's films no better than assuming none. In–Zn and In–Ga–Zn oxides read 0.45 to 0.75, and no oxide of Hf or Zr could be checked. Other temperatures are nearly unchecked, and the cold values can be much lower still, as Si₃N₄'s was at 100 K.", "at_300_k_w_per_m_k": 0.672, "along_x_y_and_z_at_300_k_w_per_m_k": [0.596, 0.728, 0.691], "by_temperature_w_per_m_k": {"100 K": 0.36, "150 K": 0.481, "200 K": 0.565, "250 K": 0.627, "300 K": 0.672, "400 K": 0.731, "500 K": 0.766, "600 K": 0.788}}, "dielectric_response": {"method": "Perturbation theory in r²SCAN+rVV10 by our DFT code, on a shifted 2×2×2 mesh, with the ions' part from the harmonic modes at Γ. One soft mode can dominate that part in a cell.", "known_error": "These weren't themselves checked against measurements. In 356 oxide cells both constants were a median 2% above those of a method in VASP, whose static constant erred by about 25% against measured oxides. That one was 1.6 to 1.8 times too high for five of nine films with much La or Zr, and only 0.4 to 0.6 of the four highest measured constants, those of Nb₂O₅, SrTa₂O₆, LaLuO₃ and a bismuth borate.", "electronic_dielectric_constant": 4.3, "static_dielectric_constant": 22.7, "mean_born_charges_e": {"O": -2.55, "Ta": 6.36, "Ti": 5.15}}, "run_times": ["r²SCAN+rVV10 relaxation, perturbation theory with a field and Allen–Feldman sums in our DFT code (100 atoms): 596 s on 16 vCPUs (AMD EPYC)."]}